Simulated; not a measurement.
{"formula": "LaTi2Ir2", "space_group": "I4/mmm", "property": "surface energy and work function", "of": {"face": "(0 0 1)", "termination": "half a plane of La, with Ir at 1.34 Å beneath it as cut"}, "method": {"name": "r²SCAN on a slab", "program": "dft", "known_error": "In our r²SCAN tests, work functions were 0.2 eV too low on average and up to 0.7 (37 faces of 16 crystals), and five elements' mean surface energies within 21% of measurement; compounds' are untested."}, "notes": ["The surface stress is rough: in our test on one face of a metal, it went from 0.8 to 1.9 N/m with the mesh and the thickness.", "The cut leaves half of one plane on each side, and a face that ends in a whole plane can have very different values.", "The cut breaks 21.6 La–Ir (3.33 Å), 21.6 La–Ti (3.46 Å) and 5.4 Ir–Ir (2.69 Å) bonds per nm², for the two new faces together.", "The slab is bare and stoichiometric. A learned potential (PET-OMat) chose its cut and starting positions, from which r²SCAN relaxed it. A reconstruction may have been missed, and no other thickness was tried.", "The values leave out spin–orbit coupling."], "structure": {"cell": {"a": 4.302, "c": 10.825}, "sites": [["La", "2a", 0, 0, 0], ["Ti", "4d", 0, 0.5, 0.25], ["Ir", "4e", 0, 0, 0.376]], "relaxed_in": "r²SCAN", "starting_structure": "a calculated one from the Open Quantum Materials Database", "slab": {"atoms": 30, "thickness_A": 16.2, "surface_cell": {"a": 4.3, "b": 8.6, "gamma": 90.0}}}, "values": {"surface_energy_J_per_m2": 1.65, "work_function_eV": 2.8, "tensile_surface_stress_averaged_over_directions_N_per_m": 1.0, "outer_atoms_move_out_from_slab_middle_A": {"La": -0.23}}, "ground_state": {"method": "r²SCAN", "program": "dft", "energy_above_hull_meV_per_atom": 0, "magnetic_order": "none"}, "notes_on_the_results": {"notes": ["Another cut of this face gives 1.52 J/m², as the mean of its two sides."]}, "run_times": {"this_property": ["The learned potential PET-OMat, first guess at the structure, which DFT may not use (5 atoms): 10 s on 4 vCPUs (Intel Xeon).", "The learned potential PET-OMat, screening and relaxations of candidate slabs, 3 runs (at most 112 atoms): from 26 s (1 face) to 2.6 min (13 faces) on 16 vCPUs, summing to 3.6 min.", "r²SCAN relaxation in a fixed cell (15 atoms, 81 k-points, cell with vacuum, 4 steps): 63 s on 4 vCPUs (Intel Xeon 6975P-C).", "r²SCAN relaxation in a fixed cell (30 atoms, 45 k-points, cell with vacuum, 5 steps): 5 s on one H100 GPU.", "r²SCAN relaxation in a fixed cell, 3 runs (cell with vacuum): from 51 s (30 atoms, 45 k-points, 5 steps) to 3.0 min (40 atoms, 36 k-points, 6 steps) on 16 vCPUs, summing to 5.7 min.", "r²SCAN single point, 6 runs: from 49 s (5 atoms, 2,028 k-points) to 4.0 min (30 atoms, 91 k-points, cell with vacuum) on 4 vCPUs, summing to 11 min.", "r²SCAN single point, 4 runs: from 24 s (10 atoms, 1,105 k-points) to 6.3 min (40 atoms, 65 k-points, cell with vacuum) on 16 vCPUs (Intel Xeon), summing to 10 min.", "Together these used 6.0 vCPU-hours and 5 s of an H100.", "These runs were for 5 cuts of its faces together."]}}